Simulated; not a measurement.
{"formula": "GeAs4Te7", "space_group": "P-3m1", "property": "point defect", "of": {"defect": "Te vacancy", "site": ["Te", "2d", "1/3", "2/3", 0.6472]}, "method": {"name": "HSE06 supercell at one k-point, with the atoms held where r²SCAN+rVV10 left them after a search in PBEsol, and corrected for its size", "program": "VASP 6.6.1, with our DFT code for the band gap and the permittivities, and pydefect 0.10.1 for the correction", "known_error": "Seven anion vacancies' levels were 0.5 eV from measured ones on average."}, "notes": ["The remaining notes are on the crystal's structure and ground state.", "The ground state's two gaps alone don't show whether spin–orbit coupling has inverted the bands.", "With spin–orbit coupling a gap in r²SCAN+rVV10 is usually too narrow, unless the bands are inverted, so it needn't be nearer the real one than the gap without."], "caution": "Some of these results are doubtful; see the notes after them.", "structure": {"cell": {"a": 4.076, "c": 23.176}, "sites": [["Ge", "1a", 0, 0, 0], ["As", "2d", "1/3", "2/3", 0.1556], ["As", "2d", "1/3", "2/3", 0.421], ["Te", "1b", 0, 0, 0.5], ["Te", "2c", 0, 0, 0.223], ["Te", "2d", "1/3", "2/3", 0.6472], ["Te", "2d", "1/3", "2/3", 0.9247]], "relaxed_in": "r²SCAN+rVV10", "starting_structure": "a calculated one from the Materials Project"}, "values": {"host_band_gap_eV": 0.51, "stable_charges": null, "transition_levels": [{"charges": "+2/0", "above_valence_band_eV": null, "below_conduction_band_eV": null}]}, "ground_state": {"method": "r²SCAN+rVV10", "program": "our DFT code", "energy_above_hull_meV_per_atom": 21, "magnetic_order": "none"}, "notes_on_the_results": {"notes": ["Charges from +2 to 0 were calculated, in a supercell of 84 atoms whose images lie 10.8 Å apart. There, at one mean-value k-point, away from Γ, VASP relaxed nine defect structures with PBEsol, and then, with r²SCAN+rVV10, the best at each charge that the defect held. A relaxation stops, often at its first step in the second functional, once it is predicted to gain under 4 meV more in the first or 8 meV in the second, and that gain is counted. One that runs out of steps may have up to 50 meV left. The size correction (after Kumagai and Oba) uses a static permittivity taken as 46 to over 200 by axis. In our DFT code's perturbation theory with r²SCAN a polar vibration is imaginary, at 66i cm⁻¹, perhaps only for want of k-points, and that vibration is taken as real and very soft. That functional gives this crystal a direct gap of only 0.43 eV, so the permittivity is a rough one, from a coarse k-mesh that avoids the points of high symmetry. Of three sites it is on the one that is lowest at a charge of +2, by 0.30 and 0.31 eV in PBEsol. Its other charges were started only there, and on another site its levels may differ. Of the four sites that Te has, only three were calculated.", "VASP then ran HSE06 on two of the defect's structures and on the perfect cell, with the atoms held. Those are the states that were stable in r²SCAN or might become so, and the hybrid hasn't tested any other charge. The valence-band top is the perfect cell's highest level, moved by r²SCAN's step from its k-point to the true top, and the gap of 0.5 eV is HSE06's by our DFT code. These values leave out spin–orbit coupling, which narrows the ground state's gap by 0.19 eV.", "As the Fermi level rises through the gap, the defect's charge seems to go from +2 to 0. (+2/0) isn't settled: at a charge of +1, not every starting structure settled in the search for a distortion that traps its electron. Whatever that state's energy, the charges +2 and 0 cross 0.15 eV above the valence-band top and 0.36 eV below the conduction-band bottom. The charge of 0 may not be stable at all, since the state at a charge of +1 may lie lower. No negative state was found to be stable in the gap.", "Counting from the valence-band top, the study from r²SCAN+rVV10's energies, in the same gap, has (+2/0) unsettled at 0.18 eV.", "At a charge of +2, its 3 nearest As (at first 2.84 Å away) move about 0.25 Å outwards. At a charge of 0, its 3 nearest As (at first 2.84 Å away) move by up to 0.2 Å outwards and 0.3 Å inwards.", "No run was made at a negative charge, since the search stops where PBEsol shows no level of the defect's own for more electrons, so such a state isn't ruled out. Not every starting structure settled in the search for a distortion that traps an electron at a charge of +2, so a lower state at a charge of +1 may have been missed.", "The remaining notes are on the crystal's structure and ground state.", "In r²SCAN+rVV10, a gap as narrow as this crystal's is often half the real one, or less."]}, "run_times": {"this_property": ["Our DFT code, r²SCAN single point, 2 runs (12 atoms): 7 s (36 k-points) and 11 s (144 k-points) on 4 vCPUs (AMD EPYC).", "Our DFT code, r²SCAN single point with band energies, 4 runs (12 atoms, 144 k-points): from 9 s (bands at 85 k-points) to 16 s (bands at 107 k-points) on 16 vCPUs (AMD EPYC), summing to 51 s.", "Our DFT code, r²SCAN single point with band energies, 2 runs (12 atoms): 12 s (144 k-points, bands at 29 k-points) and 12 s (98 k-points, bands at 4 k-points) on 4 vCPUs (AMD EPYC).", "Our DFT code, HSE06 single point with band energies (12 atoms, 98 k-points, bands at 7 k-points): 4.5 min on 16 vCPUs (AMD EPYC).", "Our DFT code, r²SCAN DFPT permittivity and Born charges with their ground state (12 atoms, 27 k-points): 3.0 min on 16 vCPUs (AMD EPYC).", "Our DFT code, r²SCAN DFPT Γ-point phonons with their ground state (12 atoms, 27 k-points): 8.7 min on 16 vCPUs (AMD EPYC).", "pydefect, finite-size charge corrections, 9 runs: 3 to 4 s each on 4 vCPUs, summing to 28 s.", "Its runs, timed or not, include those on the perfect crystal, and the semilocal search for the defect's structures."]}}